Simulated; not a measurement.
{"material": "amorphous Zr₀.₈Ta₀.₂O₂.₁ on Si", "family": "amorphous insulators on silicon, germanium and other cubic channels", "design": {"channel": "Si", "host": "Zr", "guest": "Ta", "share": 0.2, "nitrogen": 0}, "what": "one periodic stack of amorphous Zr₀.₈Ta₀.₂O₂.₁ and Si(001), with two interfaces", "formula": "Ta8Zr32O100Si88", "method": "A stack is periodic, with two abrupt interfaces on Si(001), and has no native oxide, interlayer, hydrogen or fixed charge. The insulator has just enough extra anions to take the electrons of the faces' cut bonds. The insulator was melted and quenched between the faces by the learned potential PET-MAD, with every mass set to 25 u, under restraints that keep the channel whole, its back bonds free of anions, the anions apart and the film unpolarised. Then r²SCAN relaxed it for up to about eight steps at one k-point, with the channel's inner planes held, and lined up the two sides by the potentials at their atoms. The insulator's edges are medians over 6 cells of the glass alone, which PET-MAD quenched and r²SCAN relaxed. They are from PBE0 with 1/ε∞ of exact exchange, in one snapshot of PET-MAD's zero-point and 300 K vibrations. The channel's edges are HSE06's at r²SCAN's lattice, with the valence edge raised as spin–orbit coupling raises r²SCAN's. The code is our DFT code, but for the channel's lattice and spin–orbit shift and the glass's ε∞, which are VASP's.", "check_against_measurements": {"summary": "This method failed its check, against internal photoemission from one group on 12 channels and photoemission from seven groups on silicon. Between channels, a change in the insulator's conduction edge over the channel's valence edge was 0.68 eV off (root mean square), where 0.5 was allowed and predicting no change gives 0.70. A change of insulator was 0.69 eV off for electrons, against 0.64, and 0.87 for holes, against 0.92. Without silica, both were about twice as far off as predicting no change. Against internal photoemission, the conduction edges of insulators other than silica lay 0.5 eV too low on silicon, on average, and 0.5 eV too high on germanium. Barriers for holes were 0.7 eV too high on average, and Al₂O₃'s and HfO₂'s on silicon 0.9 to 2.3 eV too high. Nine of the alloy channels weren't compared, SiGe among them. The channel's gap, which the barrier for electrons subtracts, is unchecked, as are the density, the permittivity and the bonds.", "properties": {}}, "caveats": ["The potential feels no long-range field, and it sets where the ions near the interface end up, and so the interface's dipole. Melting eight pairs again in r²SCAN moved their mean barriers by up to 0.7 eV, and the standard errors leave that out.", "A stack has a gap if r²SCAN gives it over 0.3 eV at its one k-point. The others are averaged in, and the mean is unsound if they are the majority.", "By our own rule, a cell is partly crystallised if its cations' strongest Bragg peak is over half a perfect crystal's. Glassy ones have 0.15 to 0.4 of it, and some lie between.", "The hybrid's gaps of these glasses can miss those of real films by about 2 eV either way. Silica's is 9.9 eV against a measured 8.9 (Afanas'ev and Stesmans, 2000)."], "why_null": "On silicon, melts by this potential put the conduction edges of Al₂O₃, AlN and ZrO₂ 0.9 to 1.7 eV below those from internal photoemission, so such melts' barriers are left null where the cations are mostly Al or mostly Zr.", "against_photoemission": "This very pair wasn't compared. In the check's ZrO₂ on Si, the insulator's conduction edge over the channel's valence edge is 0.57 eV below the median of 3 series of measurements (whose values span 1.0 eV), and the barrier for holes is 0.30 eV above the median of 3 series of measurements (whose values span 0.6 eV). This design may miss by another amount.", "this_stack": {"electron_barrier_ev": null, "hole_barrier_ev": null, "r2scan_gap_at_one_k_point_ev": 0.79}, "mean_of_all_stacks": {"electron_barrier_ev": null, "hole_barrier_ev": null, "percent_with_a_gap": 100.0}, "partly_crystallised": false, "strongest_bragg_peak_of_the_cations": 0.209, "mean_atom_of_the_channel_faces": {"bonds_to_insulator_anions": 2.062, "bonds_to_insulator_cations": 0.0, "bonds_along_the_face": 0.0, "share_with_under_four_bonds": 0.0}, "largest_force_left_ev_angstrom": 0.204, "quench_ps": 13.8, "structure_from_learned_potential": {"lattice_angstrom": [[10.88, 0.0, 0.0], [0.0, 10.88, 0.0], [0.0, 0.0, 32.296]], "sites_fractional": [["Si", 0.9762, 0.9764, 0.4219], ["Si", 0.2749, 0.2611, 0.4218], ["Si", 0.0176, 0.5221, 0.4264], ["Si", 0.2263, 0.7273, 0.4231], ["Si", 0.5262, 0.0253, 0.42], ["Si", 0.7376, 0.2259, 0.4226], ["Si", 0.4746, 0.473, 0.421], ["Si", 0.7687, 0.7717, 0.4212], ["Si", 0.1239, 0.3741, 0.3833], ["Si", 0.3794, 0.1253, 0.3779], ["Si", 0.1236, 0.872, 0.3805], ["Si", 0.3703, 0.6211, 0.3803], ["Si", 0.6278, 0.3728, 0.3812], ["Si", 0.8759, 0.1215, 0.379], ["Si", 0.6264, 0.8759, 0.3789], ["Si", 0.877, 0.6248, 0.3811], ["Si", 0.0014, 0.2511, 0.3386], ["Si", 0.2493, 0.9985, 0.3381], ["Si", 0.9994, 0.7491, 0.3373], ["Si", 0.2462, 0.4971, 0.3378], ["Si", 0.5035, 0.2517, 0.3366], ["Si", 0.7499, 0.9999, 0.3362], ["Si", 0.4978, 0.7483, 0.3384], ["Si", 0.7506, 0.5004, 0.3387], ["Si", 0.125, 0.125, 0.2948], ["Si", 0.375, 0.375, 0.2948], ["Si", 0.125, 0.625, 0.2948], ["Si", 0.375, 0.875, 0.2948], ["Si", 0.625, 0.125, 0.2948], ["Si", 0.875, 0.375, 0.2948], ["Si", 0.625, 0.625, 0.2948], ["Si", 0.875, 0.875, 0.2948], ["Si", 0.0, 0.0, 0.2527], ["Si", 0.25, 0.25, 0.2527], ["Si", 0.0, 0.5, 0.2527], ["Si", 0.25, 0.75, 0.2527], ["Si", 0.5, 0.0, 0.2527], ["Si", 0.75, 0.25, 0.2527], ["Si", 0.5, 0.5, 0.2527], ["Si", 0.75, 0.75, 0.2527], ["Si", 0.125, 0.375, 0.2105], ["Si", 0.375, 0.125, 0.2105], ["Si", 0.125, 0.875, 0.2105], ["Si", 0.375, 0.625, 0.2105], ["Si", 0.625, 0.375, 0.2105], ["Si", 0.875, 0.125, 0.2105], ["Si", 0.625, 0.875, 0.2105], ["Si", 0.875, 0.625, 0.2105], ["Si", 0.0, 0.25, 0.1684], ["Si", 0.25, 0.0, 0.1684], ["Si", 0.0, 0.75, 0.1684], ["Si", 0.25, 0.5, 0.1684], ["Si", 0.5, 0.25, 0.1684], ["Si", 0.75, 0.0, 0.1684], ["Si", 0.5, 0.75, 0.1684], ["Si", 0.75, 0.5, 0.1684], ["Si", 0.125, 0.125, 0.1263], ["Si", 0.375, 0.375, 0.1263], ["Si", 0.125, 0.625, 0.1263], ["Si", 0.375, 0.875, 0.1263], ["Si", 0.625, 0.125, 0.1263], ["Si", 0.875, 0.375, 0.1263], ["Si", 0.625, 0.625, 0.1263], ["Si", 0.875, 0.875, 0.1263], ["Si", 0.9994, 0.9976, 0.0843], ["Si", 0.2501, 0.2519, 0.0828], ["Si", 0.0003, 0.4988, 0.0816], ["Si", 0.2526, 0.7497, 0.0865], ["Si", 0.5001, 0.9977, 0.0826], ["Si", 0.756, 0.2461, 0.0842], ["Si", 0.5042, 0.497, 0.0843], ["Si", 0.7521, 0.7485, 0.0816], ["Si", 0.1232, 0.3689, 0.0379], ["Si", 0.3813, 0.1325, 0.0405], ["Si", 0.1346, 0.8777, 0.045], ["Si", 0.3718, 0.6209, 0.0458], ["Si", 0.6406, 0.3798, 0.0428], ["Si", 0.8717, 0.1136, 0.0405], ["Si", 0.623, 0.8695, 0.039], ["Si", 0.8817, 0.6301, 0.0368], ["Si", 0.0032, 0.2262, 0.9978], ["Si", 0.2367, 0.0203, 0.0019], ["Si", 0.0334, 0.7462, 0.9995], ["Si", 0.229, 0.5257, 0.0006], ["Si", 0.5273, 0.2474, 0.0014], ["Si", 0.7156, 0.0222, 0.9964], ["Si", 0.5002, 0.7289, 0.0009], ["Si", 0.789, 0.4708, 0.9961], ["Zr", 0.2019, 0.4183, 0.5594], ["O", 0.2326, 0.5833, 0.534], ["O", 0.307, 0.8421, 0.7964], ["O", 0.6051, 0.8575, 0.7635], ["O", 0.7748, 0.4839, 0.9438], ["O", 0.0545, 0.3778, 0.9147], ["O", 0.4604, 0.8075, 0.6479], ["O", 0.4188, 0.8026, 0.9677], ["Zr", 0.9193, 0.3295, 0.5076], ["O", 0.1447, 0.3593, 0.6907], ["Zr", 0.855, 0.0693, 0.6877], ["O", 0.673, 0.0518, 0.8459], ["O", 0.4727, 0.215, 0.8806], ["O", 0.8067, 0.7833, 0.8951], ["O", 0.2427, 0.5532, 0.6198], ["Zr", 0.3254, 0.808, 0.9138], ["O", 0.6109, 0.179, 0.5451], ["O", 0.961, 0.6123, 0.8984], ["O", 0.8581, 0.7424, 0.7484], ["O", 0.7666, 0.2237, 0.8989], ["O", 0.4661, 0.5226, 0.6641], ["O", 0.7981, 0.8751, 0.8129], ["O", 0.7443, 0.9233, 0.5737], ["Zr", 0.0785, 0.4876, 0.6493], ["O", 0.4928, 0.3329, 0.9622], ["Zr", 0.1242, 0.5161, 0.882], ["O", 0.483, 0.7462, 0.525], ["O", 0.7835, 0.1293, 0.6275], ["O", 0.7204, 0.3757, 0.8193], ["O", 0.0066, 0.7948, 0.5543], ["Zr", 0.9763, 0.8654, 0.784], ["O", 0.9586, 0.4717, 0.4693], ["Zr", 0.3463, 0.655, 0.6604], ["O", 0.6265, 0.682, 0.8459], ["O", 0.261, 0.0563, 0.6291], ["O", 0.126, 0.6306, 0.9891], ["O", 0.304, 0.4476, 0.8667], ["O", 0.9532, 0.9919, 0.8916], ["O", 0.6879, 0.0214, 0.7101], ["O", 0.3992, 0.9126, 0.8716], ["Zr", 0.7043, 0.0125, 0.7801], ["O", 0.6313, 0.1892, 0.7838], ["O", 0.1821, 0.6865, 0.8997], ["O", 0.1312, 0.3098, 0.6117], ["O", 0.8465, 0.3528, 0.5614], ["O", 0.7756, 0.4905, 0.7571], ["O", 0.1708, 0.1288, 0.716], ["O", 0.6002, 0.4704, 0.5424], ["O", 0.9184, 0.375, 0.6459], ["O", 0.4257, 0.0187, 0.7236], ["Zr", 0.1298, 0.1108, 0.5071], ["Zr", 0.1691, 0.4529, 0.7514], ["O", 0.5674, 0.6128, 0.9758], ["O", 0.3519, 0.2352, 0.6723], ["O", 0.873, 0.8734, 0.4349], ["Ta", 0.2624, 0.7335, 0.7561], ["O", 0.9172, 0.8971, 0.6823], ["O", 0.9381, 0.5767, 0.6851], ["Ta", 0.8928, 0.4382, 0.8078], ["O", 0.2821, 0.7917, 0.4642], ["O", 0.2068, 0.1511, 0.8761], ["Zr", 0.5437, 0.8941, 0.7016], ["Zr", 0.7756, 0.9637, 0.8901], ["O", 0.7041, 0.7204, 0.4623], ["O", 0.556, 0.5708, 0.781], ["O", 0.4227, 0.6479, 0.8954], ["Zr", 0.6333, 0.2352, 0.8519], ["Zr", 0.7006, 0.6993, 0.7878], ["O", 0.8873, 0.3522, 0.9867], ["O", 0.5255, 0.0193, 0.6415], ["O", 0.4469, 0.3283, 0.736], ["O", 0.8023, 0.2619, 0.4663], ["Zr", 0.4783, 0.5547, 0.8418], ["Zr", 0.1497, 0.6867, 0.5728], ["O", 0.123, 0.6255, 0.4375], ["Zr", 0.3454, 0.168, 0.7424], ["O", 0.5279, 0.5308, 0.4629], ["O", 0.9078, 0.2272, 0.718], ["Ta", 0.8513, 0.7391, 0.6884], ["O", 0.7441, 0.978, 0.9498], ["O", 0.3683, 0.3334, 0.5573], ["Zr", 0.0309, 0.171, 0.7686], ["Zr", 0.6095, 0.3844, 0.7679], ["O", 0.3746, 0.3674, 0.4353], ["Ta", 0.5385, 0.3269, 0.5618], ["O", 0.6691, 0.3539, 0.7026], ["O", 0.8598, 0.725, 0.6258], ["O", 0.0989, 0.0206, 0.7973], ["O", 0.6839, 0.7529, 0.6889], ["O", 0.2093, 0.5889, 0.7016], ["O", 0.9373, 0.2621, 0.8097], ["Zr", 0.4739, 0.5023, 0.9374], ["O", 0.0257, 0.0342, 0.4651], ["O", 0.989, 0.4289, 0.7524], ["Zr", 0.3369, 0.2716, 0.8481], ["O", 0.0164, 0.1265, 0.6495], ["O", 0.6291, 0.1271, 0.4333], ["O", 0.4829, 0.3681, 0.8185], ["O", 0.6192, 0.1352, 0.9887], ["Zr", 0.8539, 0.4019, 0.7049], ["O", 0.5687, 0.2946, 0.6175], ["O", 0.8356, 0.6069, 0.8234], ["O", 0.864, 0.4275, 0.8712], ["O", 0.2753, 0.5792, 0.7834], ["O", 0.9682, 0.1884, 0.9466], ["O", 0.1277, 0.122, 0.9881], ["Zr", 0.9285, 0.2343, 0.6012], ["Ta", 0.1802, 0.1927, 0.6598], ["Zr", 0.7692, 0.6001, 0.8832], ["O", 0.5896, 0.4767, 0.886], ["O", 0.2966, 0.4975, 0.9568], ["O", 0.0378, 0.7833, 0.8316], ["O", 0.2373, 0.9826, 0.5295], ["O", 0.8876, 0.0317, 0.7571], ["O", 0.1678, 0.9139, 0.8871], ["Ta", 0.3792, 0.9371, 0.615], ["O", 0.7615, 0.6648, 0.544], ["Ta", 0.8822, 0.3379, 0.9218], ["O", 0.9783, 0.1553, 0.5454], ["Zr", 0.2661, 0.9807, 0.836], ["O", 0.4741, 0.9769, 0.4641], ["Zr", 0.11, 0.0671, 0.9207], ["Zr", 0.6378, 0.06, 0.5929], ["Zr", 0.608, 0.6325, 0.506], ["O", 0.255, 0.9746, 0.9537], ["O", 0.0643, 0.484, 0.8234], ["O", 0.0456, 0.5381, 0.5869], ["Zr", 0.3814, 0.8859, 0.5048], ["Zr", 0.5003, 0.3501, 0.674], ["O", 0.4635, 0.9686, 0.5664], ["O", 0.3882, 0.7562, 0.7167], ["O", 0.0104, 0.8256, 0.958], ["O", 0.112, 0.3208, 0.5187], ["Ta", 0.8437, 0.7809, 0.5727], ["O", 0.107, 0.7902, 0.7435], ["O", 0.2659, 0.7952, 0.6089], ["O", 0.2329, 0.186, 0.4626], ["O", 0.3539, 0.1229, 0.8048], ["Zr", 0.0129, 0.7884, 0.894], ["O", 0.2032, 0.2886, 0.7762]]}, "structure_after_r2scan": {"lattice_angstrom": [[10.88, 0.0, 0.0], [0.0, 10.88, 0.0], [0.0, 0.0, 32.296]], "sites_fractional": [["Si", 0.972, 0.9748, 0.4188], ["Si", 0.2765, 0.2626, 0.4182], ["Si", 0.0158, 0.522, 0.4246], ["Si", 0.2247, 0.726, 0.4247], ["Si", 0.522, 0.0225, 0.4191], ["Si", 0.731, 0.2228, 0.4204], ["Si", 0.473, 0.4735, 0.4194], ["Si", 0.7685, 0.7691, 0.42], ["Si", 0.122, 0.3739, 0.3826], ["Si", 0.3797, 0.1242, 0.3763], ["Si", 0.1249, 0.8712, 0.3811], ["Si", 0.3683, 0.6229, 0.3808], ["Si", 0.6261, 0.3732, 0.3806], ["Si", 0.872, 0.121, 0.3777], ["Si", 0.6238, 0.8734, 0.3792], ["Si", 0.8763, 0.6241, 0.3802], ["Si", 0.9999, 0.2503, 0.338], ["Si", 0.2485, 0.9973, 0.3375], ["Si", 0.0004, 0.7491, 0.3371], ["Si", 0.2456, 0.4978, 0.3376], ["Si", 0.5038, 0.2514, 0.3358], ["Si", 0.7468, 0.9973, 0.3358], ["Si", 0.4963, 0.7474, 0.338], ["Si", 0.7502, 0.4995, 0.338], ["Si", 0.125, 0.125, 0.2948], ["Si", 0.375, 0.375, 0.2948], ["Si", 0.125, 0.625, 0.2948], ["Si", 0.375, 0.875, 0.2948], ["Si", 0.625, 0.125, 0.2948], ["Si", 0.875, 0.375, 0.2948], ["Si", 0.625, 0.625, 0.2948], ["Si", 0.875, 0.875, 0.2948], ["Si", 0.0, 0.0, 0.2527], ["Si", 0.25, 0.25, 0.2527], ["Si", 0.0, 0.5, 0.2527], ["Si", 0.25, 0.75, 0.2527], ["Si", 0.5, 0.0, 0.2527], ["Si", 0.75, 0.25, 0.2527], ["Si", 0.5, 0.5, 0.2527], ["Si", 0.75, 0.75, 0.2527], ["Si", 0.125, 0.375, 0.2105], ["Si", 0.375, 0.125, 0.2105], ["Si", 0.125, 0.875, 0.2105], ["Si", 0.375, 0.625, 0.2105], ["Si", 0.625, 0.375, 0.2105], ["Si", 0.875, 0.125, 0.2105], ["Si", 0.625, 0.875, 0.2105], ["Si", 0.875, 0.625, 0.2105], ["Si", 0.0, 0.25, 0.1684], ["Si", 0.25, 0.0, 0.1684], ["Si", 0.0, 0.75, 0.1684], ["Si", 0.25, 0.5, 0.1684], ["Si", 0.5, 0.25, 0.1684], ["Si", 0.75, 0.0, 0.1684], ["Si", 0.5, 0.75, 0.1684], ["Si", 0.75, 0.5, 0.1684], ["Si", 0.125, 0.125, 0.1263], ["Si", 0.375, 0.375, 0.1263], ["Si", 0.125, 0.625, 0.1263], ["Si", 0.375, 0.875, 0.1263], ["Si", 0.625, 0.125, 0.1263], ["Si", 0.875, 0.375, 0.1263], ["Si", 0.625, 0.625, 0.1263], ["Si", 0.875, 0.875, 0.1263], ["Si", 0.9977, 0.999, 0.0848], ["Si", 0.2486, 0.2535, 0.083], ["Si", 0.9992, 0.5009, 0.0818], ["Si", 0.2518, 0.7496, 0.0861], ["Si", 0.4985, 0.9991, 0.0832], ["Si", 0.7533, 0.2494, 0.0845], ["Si", 0.5013, 0.4996, 0.0843], ["Si", 0.7502, 0.7507, 0.0824], ["Si", 0.1216, 0.372, 0.038], ["Si", 0.3807, 0.1348, 0.0412], ["Si", 0.1323, 0.8788, 0.0453], ["Si", 0.3693, 0.621, 0.0439], ["Si", 0.6365, 0.383, 0.0429], ["Si", 0.8681, 0.1158, 0.0416], ["Si", 0.6213, 0.8717, 0.0398], ["Si", 0.879, 0.6337, 0.0376], ["Si", 1.0, 0.2279, 0.9998], ["Si", 0.2348, 0.0237, 0.004], ["Si", 0.0292, 0.7494, 0.0002], ["Si", 0.2229, 0.5279, 0.9991], ["Si", 0.523, 0.2521, 0.0017], ["Si", 0.7105, 0.0285, 0.9988], ["Si", 0.4993, 0.7325, 0.0012], ["Si", 0.7857, 0.4757, 0.998], ["Zr", 0.2056, 0.3978, 0.5515], ["O", 0.2683, 0.5658, 0.5398], ["O", 0.3311, 0.8705, 0.7984], ["O", 0.6128, 0.8642, 0.7621], ["O", 0.7772, 0.4921, 0.9451], ["O", 0.0506, 0.3881, 0.9193], ["O", 0.3996, 0.8198, 0.6544], ["O", 0.4228, 0.8147, 0.9684], ["Zr", 0.9132, 0.3291, 0.504], ["O", 0.1427, 0.3762, 0.6773], ["Zr", 0.8573, 0.0728, 0.6854], ["O", 0.6867, 0.0533, 0.8449], ["O", 0.4851, 0.2183, 0.88], ["O", 0.8113, 0.7945, 0.8942], ["O", 0.1887, 0.6337, 0.6351], ["Zr", 0.3308, 0.8234, 0.9153], ["O", 0.6296, 0.175, 0.5479], ["O", 0.9675, 0.6204, 0.899], ["O", 0.8659, 0.7431, 0.7452], ["O", 0.7731, 0.2234, 0.899], ["O", 0.4432, 0.52, 0.6616], ["O", 0.8069, 0.876, 0.8088], ["O", 0.7618, 0.9054, 0.5698], ["Zr", 0.0492, 0.4873, 0.6398], ["O", 0.4809, 0.3403, 0.9634], ["Zr", 0.1418, 0.5269, 0.8938], ["O", 0.4978, 0.7512, 0.524], ["O", 0.7872, 0.1172, 0.6254], ["O", 0.7227, 0.3833, 0.8211], ["O", 0.018, 0.7706, 0.5496], ["Zr", 0.9873, 0.8718, 0.7823], ["O", 0.9512, 0.4732, 0.4674], ["Zr", 0.3303, 0.6501, 0.6756], ["O", 0.632, 0.6913, 0.8461], ["O", 0.2636, 0.065, 0.6278], ["O", 0.1193, 0.6326, 0.9883], ["O", 0.3092, 0.449, 0.8717], ["O", 0.9576, 0.0019, 0.8941], ["O", 0.6916, 0.029, 0.7099], ["O", 0.4023, 0.9336, 0.8744], ["Zr", 0.712, 0.0184, 0.7786], ["O", 0.6416, 0.1963, 0.7844], ["O", 0.1834, 0.7038, 0.9041], ["O", 0.1269, 0.2984, 0.6038], ["O", 0.85, 0.353, 0.56], ["O", 0.7876, 0.4867, 0.7597], ["O", 0.1691, 0.1558, 0.7169], ["O", 0.5949, 0.4615, 0.5403], ["O", 0.9029, 0.3714, 0.6438], ["O", 0.4284, 0.0291, 0.7231], ["Zr", 0.1297, 0.1126, 0.5013], ["Zr", 0.1728, 0.4748, 0.776], ["O", 0.5622, 0.6179, 0.9739], ["O", 0.3531, 0.2421, 0.6726], ["O", 0.8712, 0.8721, 0.4335], ["Ta", 0.286, 0.7416, 0.7662], ["O", 0.9188, 0.899, 0.6798], ["O", 0.9342, 0.5745, 0.6853], ["Ta", 0.8941, 0.4415, 0.8106], ["O", 0.2764, 0.784, 0.468], ["O", 0.2146, 0.1625, 0.8778], ["Zr", 0.539, 0.9013, 0.701], ["Zr", 0.7803, 0.9769, 0.8939], ["O", 0.7105, 0.7159, 0.4623], ["O", 0.5671, 0.5798, 0.7803], ["O", 0.4202, 0.6608, 0.8948], ["Zr", 0.6439, 0.2355, 0.8516], ["Zr", 0.7098, 0.7117, 0.7887], ["O", 0.8801, 0.3537, 0.9882], ["O", 0.5418, 0.9917, 0.6392], ["O", 0.4571, 0.3264, 0.7367], ["O", 0.7941, 0.2627, 0.4645], ["Zr", 0.4803, 0.57, 0.8417], ["Zr", 0.1698, 0.6819, 0.5707], ["O", 0.1211, 0.6231, 0.4382], ["Zr", 0.3455, 0.1779, 0.743], ["O", 0.5257, 0.5327, 0.4615], ["O", 0.9077, 0.2313, 0.718], ["Ta", 0.8507, 0.7421, 0.6856], ["O", 0.7449, 0.9801, 0.9527], ["O", 0.3702, 0.3095, 0.5565], ["Zr", 0.0315, 0.1826, 0.7683], ["Zr", 0.6127, 0.3934, 0.769], ["O", 0.3735, 0.3683, 0.4344], ["Ta", 0.5416, 0.3181, 0.5614], ["O", 0.6712, 0.375, 0.703], ["O", 0.8789, 0.7109, 0.6238], ["O", 0.1049, 0.0318, 0.7961], ["O", 0.6841, 0.7608, 0.6839], ["O", 0.2418, 0.5821, 0.7268], ["O", 0.9397, 0.2662, 0.8124], ["Zr", 0.467, 0.5071, 0.9364], ["O", 0.0188, 0.0364, 0.4619], ["O", 0.0035, 0.4273, 0.7563], ["Zr", 0.346, 0.2793, 0.8495], ["O", 0.0188, 0.1336, 0.65], ["O", 0.6239, 0.1248, 0.4333], ["O", 0.4834, 0.3825, 0.8184], ["O", 0.6162, 0.1417, 0.9873], ["Zr", 0.8591, 0.4062, 0.7063], ["O", 0.5686, 0.3083, 0.618], ["O", 0.8418, 0.6129, 0.8243], ["O", 0.8628, 0.4351, 0.8733], ["O", 0.3013, 0.6077, 0.8048], ["O", 0.9679, 0.1951, 0.9483], ["O", 0.1261, 0.126, 0.9893], ["Zr", 0.9266, 0.227, 0.5969], ["Ta", 0.1796, 0.2089, 0.6576], ["Zr", 0.7746, 0.6099, 0.8849], ["O", 0.5874, 0.4888, 0.888], ["O", 0.2764, 0.5026, 0.9517], ["O", 0.0428, 0.7969, 0.8316], ["O", 0.2447, 0.0007, 0.526], ["O", 0.8969, 0.0369, 0.756], ["O", 0.1699, 0.9263, 0.8874], ["Ta", 0.3748, 0.9435, 0.6117], ["O", 0.7694, 0.6443, 0.5435], ["Ta", 0.8811, 0.3441, 0.9243], ["O", 0.9754, 0.1564, 0.5422], ["Zr", 0.2692, 0.9979, 0.8382], ["O", 0.4671, 0.971, 0.4627], ["Zr", 0.1137, 0.0784, 0.9226], ["Zr", 0.6476, 0.0358, 0.5884], ["Zr", 0.6107, 0.6281, 0.5045], ["O", 0.254, 0.9815, 0.955], ["O", 0.072, 0.4924, 0.8298], ["O", 0.0681, 0.5171, 0.5785], ["Zr", 0.3804, 0.8843, 0.5061], ["Zr", 0.502, 0.355, 0.6739], ["O", 0.4744, 0.98, 0.5648], ["O", 0.4099, 0.7548, 0.7254], ["O", 0.0046, 0.8294, 0.9587], ["O", 0.1097, 0.3175, 0.5092], ["Ta", 0.857, 0.7608, 0.5693], ["O", 0.1317, 0.7933, 0.7485], ["O", 0.2885, 0.8216, 0.5814], ["O", 0.2372, 0.1808, 0.4579], ["O", 0.3617, 0.1337, 0.8053], ["Zr", 0.0158, 0.7992, 0.895], ["O", 0.2142, 0.3011, 0.7829]]}, "definitions": "The barrier for holes is the channel's valence edge less the insulator's, and that for electrons is the insulator's conduction edge less the channel's. By our own rule, the glass's valence edge passes over one filled level for every 20 anions, which in oxides usually puts it 0.2 to 0.7 eV under the highest, and with nitrogen can put it further. Its conduction edge passes over up to as many empty levels that are spread over fewer than ten atoms.", "run_times": ["r²SCAN and HSE06 on the channel's crystal in our DFT code (8 atoms): 26 s on 16 vCPUs (Intel Xeon).", "melt, quench and vibrations of the glass with PET-MAD, 6 runs (93 atoms): 1,764 to 1,951 s each on 4 vCPUs (AMD EPYC).", "r²SCAN relaxation of the glass in our DFT code, 6 runs (93 atoms): 109 to 373 s each on 16 vCPUs (AMD EPYC, Intel Xeon).", "levels of the glass in our DFT code, once with HSE06 and twice with dielectric-dependent PBE0, 6 runs (93 atoms): 173 to 375 s each on 16 vCPUs (AMD EPYC).", "melt and quench of the insulator on the channel with PET-MAD, 10 runs (228 atoms): 620 to 1,123 s each on 16 vCPUs (AMD EPYC, Intel Xeon).", "r²SCAN relaxation of the stack in our DFT code, 10 runs (228 atoms): 136 to 507 s each on 16 vCPUs (AMD EPYC, Intel Xeon)."]}